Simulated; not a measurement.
{"formula": "Cd2TeS", "space_group": "P3m1", "property": "large polarons", "method": {"name": "r²SCAN+rVV10, by Fröhlich's model and Feynman's solution of it, from the band masses, the Born charges and the vibrations at Γ, with the response to a field in r²SCAN", "program": "dft", "known_error": "In our tests on six simple semiconductors and halides, the electrons' coupling lay within 20% of the value that follows from measurements in five (listed by Devreese, arXiv:cond-mat/0004497) and was half of it in CuCl (whose measured phonon we took from memory), and holes, edges of d or f bands and compounds of Pb, Bi or Po weren't tested."}, "notes": ["Spin–orbit coupling is left out. Where an edge is made of the levels of Te, other than s levels, it can change that carrier's mass severalfold, and the other values change with the mass.", "Masses are in electron masses, at the polar phonons' energy from each band edge, and α is the Fröhlich coupling. The model leaves out short-range forces, which can trap a carrier whatever its α.", "The remaining notes are on the crystal's structure and ground state.", "The ground state's two gaps alone don't show whether spin–orbit coupling has inverted the bands.", "With spin–orbit coupling a gap in r²SCAN+rVV10 is usually too narrow, unless the bands are inverted, so it needn't be nearer the real one than the gap without."], "caution": "Some of these results are doubtful; see the notes after them.", "structure": {"cell": {"a": 4.366, "c": 7.169}, "sites": [["Cd", "1a", 0, 0, 0], ["Cd", "1b", "1/3", "2/3", 0.447], ["Te", "1a", 0, 0, 0.6059], ["S", "1b", "1/3", "2/3", 0.0943]], "relaxed_in": "r²SCAN+rVV10", "starting_structure": "a calculated one from the Materials Project"}, "values": {"electron_frohlich_coupling": 0.391, "electron_polaron_binding_meV": 11, "electron_polaron_mass_m_e": 0.12, "hole_frohlich_coupling": 0.913, "hole_polaron_binding_meV": 26, "hole_polaron_mass_m_e": 0.83, "mean_longitudinal_polar_phonon_meV": 28}, "ground_state": {"method": "r²SCAN+rVV10", "program": "dft", "energy_above_hull_meV_per_atom": 52, "magnetic_order": "none"}, "notes_on_the_results": {"notes": ["ε∞ is 6.68 and ε₀ is 10.2, and 1/ε∞ − 1/ε₀, as a mean over directions, is 0.0515. The longitudinal polar modes that screen most lie between 20 and 35 meV.", "Electrons, at Γ: the conductivity mass is 0.12, and α uses ⟨√m⟩² = 0.12. Summed over the polar modes, α is 0.39, and with a mean phonon of 28 meV the length √(ħ/2mω) is 34.3 Å. The polaron is bound by 10.9 meV, and its mass is 0.12.", "Holes, at Γ: the conductivity mass is 0.68, and α uses ⟨√m⟩² = 0.63, over 2 bands. Summed over the polar modes, α is 0.91, and with a mean phonon of 28 meV the length √(ħ/2mω) is 14.8 Å. The polaron is bound by 25.6 meV, and its mass is 0.83. With the band's anisotropy, the coupling is taken to add to the polaron's mass as α = 1.17 would in a round band. By direction and band, the masses run from about 0.094 to 3.0 or more, so one mass stands for them only roughly.", "With so narrow a calculated gap, ε∞ and a light band's mass can be far off, and the polarons' values with them.", "Spin–orbit coupling more than halves the gap in r²SCAN+rVV10, so these values, which leave it out, may be far off.", "The remaining notes are on the crystal's structure and ground state.", "Another structure of this formula, one from Alexandria in space group I-42d, lies 33 meV per atom below the crystal.", "In r²SCAN+rVV10, a gap as narrow as this crystal's is often half the real one, or less."]}, "run_times": {"this_property": ["r²SCAN+rVV10 finite-difference Γ-point phonons with their ground state (4 atoms, 450 k-points): 23 s on 16 vCPUs (AMD EPYC).", "r²SCAN DFPT permittivity and Born charges with their ground state (4 atoms, 450 k-points, further k-points of its own for the field's response): 45 s on 4 vCPUs (AMD EPYC 9R45).", "r²SCAN+rVV10 single point with band energies (4 atoms, 240 k-points, bands at 56 k-points): 22 s on 4 vCPUs (Intel Xeon).", "Together these used 11 vCPU-minutes."]}}